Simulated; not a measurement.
{"series": "A free film of rutile (P4₂/mnm) TiO2 with (001) faces, 10 layers of cations thick, bare", "what_changes": "the strain", "about": "These values are gathered from the members' own records, and the series may have further members that aren't given here. A pair of members is compared in the methods that have both. The methods disagree on it if two put it in opposite orders, each by more than any stated margin, and it's otherwise too close to tell if one is within that margin. Signs are counted likewise. A percentage is null where the mean size is within the margin. Agreement between methods doesn't show that they're right.", "quantities": [{"quantity": "the mean surface energy of its two faces, in J/m²", "methods_and_checks": ["Single points, in VASP unless another code is named, on r²SCAN+rVV10 structures that the learned potential PET-MAD searched, at 0 K with static nuclei. One-shot HSE06 is HSE06's energy and levels on r²SCAN+rVV10's orbitals, without self-consistency. r²SCAN+rVV10's bare surface energies, as means over Wulff shapes, against 17 measured on oxides, nearly all by calorimetry on powders: 28% off on average (our mark is 25%), and 7 are too large in size; the changes between them are 79% off (mark 50%), and 37 of 49 go the right way. This missed our marks. The measurements disagree too: monoclinic ZrO2 has 3.45 J/m² by its heat of solution (Radha et al., 2009), and 1.93 by that of adsorbing water (Drazin and Castro, 2015). r²SCAN+rVV10's shifts of the outer atoms, against 18 from diffraction on TiO2, Al2O3, MgO and ZnO: 64% off on average (our mark is 40%), and 12 are too large in size; 16 of 18 have the right sign. This missed our marks. A search with twice the effort, from another seed, found a lower form, by over 0.02 J/m², in 0 of 40 bare films that keep their phase. The largest gain was 0.00 J/m², or 0% of their mean surface energy. The records give the forms so found, but a film with no such start may have missed as much."], "members": [{"member": "at -2% biaxial strain", "r²SCAN+rVV10": 1.676, "r²SCAN": 1.431, "PBEsol": 1.3, "LDA": 1.596, "one-shot HSE06": 1.325}, {"member": "at its crystal's own lattice", "r²SCAN+rVV10": 1.669, "r²SCAN": 1.435, "PBEsol": 1.312, "LDA": 1.588, "one-shot HSE06": 1.315, "PBEsol in Quantum ESPRESSO": 1.345}, {"member": "at +2% biaxial strain", "r²SCAN+rVV10": 1.636, "r²SCAN": 1.41, "PBEsol": 1.295, "LDA": 1.556, "one-shot HSE06": 1.28}, {"member": "with its lattice free", "r²SCAN+rVV10": 1.665, "r²SCAN": 1.437, "PBEsol": 1.311, "LDA": 1.567, "one-shot HSE06": 1.312}], "agreement": {"margin": 0.02, "all methods": {"on_each_member's_sign": {"agree": 4, "disagree": 0}, "on_each_pair's_order": {"agree": 0, "disagree": 0, "too_close_to_tell": 6}}, "r²SCAN against r²SCAN+rVV10": {"on_each_member's_sign": {"agree": 4, "disagree": 0}, "on_each_pair's_order": {"agree": 3, "disagree": 0, "too_close_to_tell": 3}, "mean_difference": -0.233, "mean_absolute_difference_as_percent_of_the_mean_size": 14.0, "mean_absolute_difference_in_changes_between_members_as_percent_of_their_mean_size": 50.8}, "PBEsol against r²SCAN+rVV10": {"on_each_member's_sign": {"agree": 4, "disagree": 0}, "on_each_pair's_order": {"agree": 0, "disagree": 0, "too_close_to_tell": 6}, "mean_difference": -0.357, "mean_absolute_difference_as_percent_of_the_mean_size": 21.5, "mean_absolute_difference_in_changes_between_members_as_percent_of_their_mean_size": 87.1}, "LDA against r²SCAN+rVV10": {"on_each_member's_sign": {"agree": 4, "disagree": 0}, "on_each_pair's_order": {"agree": 2, "disagree": 0, "too_close_to_tell": 4}, "mean_difference": -0.0847, "mean_absolute_difference_as_percent_of_the_mean_size": 5.1, "mean_absolute_difference_in_changes_between_members_as_percent_of_their_mean_size": 44.4}, "one-shot HSE06 against r²SCAN+rVV10": {"on_each_member's_sign": {"agree": 4, "disagree": 0}, "on_each_pair's_order": {"agree": 3, "disagree": 0, "too_close_to_tell": 3}, "mean_difference": -0.353, "mean_absolute_difference_as_percent_of_the_mean_size": 21.3, "mean_absolute_difference_in_changes_between_members_as_percent_of_their_mean_size": 12.9}}}, {"quantity": "the film's energy over the compound's usual crystal, in meV per cation", "methods_and_checks": ["Single points, in VASP unless another code is named, on r²SCAN+rVV10 structures that the learned potential PET-MAD searched, at 0 K with static nuclei. One-shot HSE06 is HSE06's energy and levels on r²SCAN+rVV10's orbitals, without self-consistency. r²SCAN+rVV10's bare surface energies, as means over Wulff shapes, against 17 measured on oxides, nearly all by calorimetry on powders: 28% off on average (our mark is 25%), and 7 are too large in size; the changes between them are 79% off (mark 50%), and 37 of 49 go the right way. This missed our marks. The measurements disagree too: monoclinic ZrO2 has 3.45 J/m² by its heat of solution (Radha et al., 2009), and 1.93 by that of adsorbing water (Drazin and Castro, 2015). r²SCAN+rVV10's shifts of the outer atoms, against 18 from diffraction on TiO2, Al2O3, MgO and ZnO: 64% off on average (our mark is 40%), and 12 are too large in size; 16 of 18 have the right sign. This missed our marks. A search with twice the effort, from another seed, found a lower form, by over 0.02 J/m², in 0 of 40 bare films that keep their phase. The largest gain was 0.00 J/m², or 0% of their mean surface energy. The records give the forms so found, but a film with no such start may have missed as much."], "members": [{"member": "at -2% biaxial strain", "r²SCAN+rVV10": 453.4, "r²SCAN": 399.8, "PBEsol": 362.0, "LDA": 411.0, "one-shot HSE06": 361.7}, {"member": "at its crystal's own lattice", "r²SCAN+rVV10": 437.9, "r²SCAN": 376.3, "PBEsol": 344.2, "LDA": 416.6, "one-shot HSE06": 345.0}, {"member": "at +2% biaxial strain", "r²SCAN+rVV10": 475.8, "r²SCAN": 405.7, "PBEsol": 376.0, "LDA": 473.8, "one-shot HSE06": 380.6}, {"member": "with its lattice free", "r²SCAN+rVV10": 436.7, "r²SCAN": 376.9, "PBEsol": 343.8, "LDA": 411.1, "one-shot HSE06": 344.2}], "agreement": {"margin": 3.0, "all methods": {"on_each_member's_sign": {"agree": 4, "disagree": 0}, "on_each_pair's_order": {"agree": 3, "disagree": 1, "too_close_to_tell": 2}}, "r²SCAN against r²SCAN+rVV10": {"on_each_member's_sign": {"agree": 4, "disagree": 0}, "on_each_pair's_order": {"agree": 5, "disagree": 0, "too_close_to_tell": 1}, "mean_difference": -61.3, "mean_absolute_difference_as_percent_of_the_mean_size": 13.6, "mean_absolute_difference_in_changes_between_members_as_percent_of_their_mean_size": 38.6}, "PBEsol against r²SCAN+rVV10": {"on_each_member's_sign": {"agree": 4, "disagree": 0}, "on_each_pair's_order": {"agree": 5, "disagree": 0, "too_close_to_tell": 1}, "mean_difference": -94.4, "mean_absolute_difference_as_percent_of_the_mean_size": 20.9, "mean_absolute_difference_in_changes_between_members_as_percent_of_their_mean_size": 19.6}, "LDA against r²SCAN+rVV10": {"on_each_member's_sign": {"agree": 4, "disagree": 0}, "on_each_pair's_order": {"agree": 3, "disagree": 1, "too_close_to_tell": 2}, "mean_difference": -22.8, "mean_absolute_difference_as_percent_of_the_mean_size": 5.1, "mean_absolute_difference_in_changes_between_members_as_percent_of_their_mean_size": 94.5}, "one-shot HSE06 against r²SCAN+rVV10": {"on_each_member's_sign": {"agree": 4, "disagree": 0}, "on_each_pair's_order": {"agree": 5, "disagree": 0, "too_close_to_tell": 1}, "mean_difference": -93.1, "mean_absolute_difference_as_percent_of_the_mean_size": 20.6, "mean_absolute_difference_in_changes_between_members_as_percent_of_their_mean_size": 8.2}}}, {"quantity": "the film's gap, in eV", "methods_and_checks": ["Single points, in VASP unless another code is named, on r²SCAN+rVV10 structures that the learned potential PET-MAD searched, at 0 K with static nuclei. One-shot HSE06 is HSE06's energy and levels on r²SCAN+rVV10's orbitals, without self-consistency. The crystals' ionisation energies in HSE06, one-shot or self-consistent, against 9 from photoemission on oxides and GaN: 7% off on average (our mark is 10%), and 3 are too large in size; the changes between them are 71% off (mark 50%), and 24 of 27 go the right way. This missed our marks. A search with twice the effort, from another seed, found a lower form, by over 0.02 J/m², in 0 of 40 bare films that keep their phase. The largest gain was 0.00 J/m², or 0% of their mean surface energy. The records give the forms so found, but a film with no such start may have missed as much. One-shot gaps are wider than self-consistent ones by 10% in TiO2, 32% in CeO2, and within 5% of them in our other compounds that had both."], "members": [{"member": "at -2% biaxial strain", "r²SCAN+rVV10": 2.64, "one-shot HSE06": 4.21}, {"member": "at its crystal's own lattice", "r²SCAN+rVV10": 2.59, "one-shot HSE06": 4.15}, {"member": "at +2% biaxial strain", "r²SCAN+rVV10": 2.62, "one-shot HSE06": 4.13}, {"member": "with its lattice free", "r²SCAN+rVV10": 2.59, "one-shot HSE06": 4.15}], "agreement": {"margin": 0.05, "one-shot HSE06 against r²SCAN+rVV10": {"on_each_member's_sign": {"agree": 4, "disagree": 0}, "on_each_pair's_order": {"agree": 0, "disagree": 0, "too_close_to_tell": 6}, "mean_difference": 1.55, "mean_absolute_difference_as_percent_of_the_mean_size": 59.4, "mean_absolute_difference_in_changes_between_members_as_percent_of_their_mean_size": null}}}, {"quantity": "the crystal's ionisation energy through the film's faces, as their mean, in eV", "methods_and_checks": ["Single points, in VASP unless another code is named, on r²SCAN+rVV10 structures that the learned potential PET-MAD searched, at 0 K with static nuclei. One-shot HSE06 is HSE06's energy and levels on r²SCAN+rVV10's orbitals, without self-consistency. The crystals' ionisation energies in HSE06, one-shot or self-consistent, against 9 from photoemission on oxides and GaN: 7% off on average (our mark is 10%), and 3 are too large in size; the changes between them are 71% off (mark 50%), and 24 of 27 go the right way. This missed our marks. A search with twice the effort, from another seed, found a lower form, by over 0.02 J/m², in 0 of 40 bare films that keep their phase. The largest gain was 0.00 J/m², or 0% of their mean surface energy. The records give the forms so found, but a film with no such start may have missed as much. One-shot gaps are wider than self-consistent ones by 10% in TiO2, 32% in CeO2, and within 5% of them in our other compounds that had both."], "members": [{"member": "at -2% biaxial strain", "r²SCAN+rVV10": 6.06, "one-shot HSE06": 6.76}, {"member": "at its crystal's own lattice", "r²SCAN+rVV10": 5.96, "one-shot HSE06": 6.64}, {"member": "at +2% biaxial strain", "r²SCAN+rVV10": 5.92, "one-shot HSE06": 6.58}, {"member": "with its lattice free", "r²SCAN+rVV10": 5.98, "one-shot HSE06": 6.66}], "agreement": {"margin": 0.05, "one-shot HSE06 against r²SCAN+rVV10": {"on_each_member's_sign": {"agree": 4, "disagree": 0}, "on_each_pair's_order": {"agree": 4, "disagree": 0, "too_close_to_tell": 2}, "mean_difference": 0.68, "mean_absolute_difference_as_percent_of_the_mean_size": 11.4, "mean_absolute_difference_in_changes_between_members_as_percent_of_their_mean_size": 27.3}}}, {"quantity": "the mean surface stress, in N/m", "methods_and_checks": ["Single points, in VASP unless another code is named, on r²SCAN+rVV10 structures that the learned potential PET-MAD searched, at 0 K with static nuclei. One-shot HSE06 is HSE06's energy and levels on r²SCAN+rVV10's orbitals, without self-consistency. It hasn't been checked against measurements. A search with twice the effort, from another seed, found a lower form, by over 0.02 J/m², in 0 of 40 bare films that keep their phase. The largest gain was 0.00 J/m², or 0% of their mean surface energy. The records give the forms so found, but a film with no such start may have missed as much."], "members": [{"member": "at -2% biaxial strain", "r²SCAN+rVV10": 1.98}, {"member": "at its crystal's own lattice", "r²SCAN+rVV10": 1.07}, {"member": "at +2% biaxial strain", "r²SCAN+rVV10": 0.44}]}]}